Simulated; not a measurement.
{"formula": "ZnSnSbP", "space_group": "Cc", "property": "spin–orbit splittings at the band edges", "method": {"name": "r²SCAN with spin–orbit coupling", "program": "dft", "known_error": "In our tests on 11 semiconductors with no atom heavier than tellurium, r²SCAN's split-off energies were typically 5% under the measured ones (in Carrier and Wei, arXiv:cond-mat/0403409), while its gaps are usually too narrow, and its spin splittings have had only one test against measurement (Sakano et al., arXiv:1205.3005)."}, "notes": ["The bands, and so the gap, were made self-consistent with spin–orbit coupling, with no atom moved.", "Coordinates of k are in the reciprocal axes of the conventional cell.", "The remaining notes are on the crystal's structure and ground state.", "Without spin–orbit coupling, a narrow gap in r²SCAN+rVV10 of a compound of Sb, Te, Hg or Tl can be too wide as well as too narrow."], "structure": {"cell": {"a": 8.429, "b": 8.43, "c": 7.268, "beta": 125.34}, "sites": [["Zn", "4a", 0, 0.1494, 0], ["Sn", "4a", 0.0377, 0.3885, 0.5006], ["Sb", "4a", 0.1315, 0.1097, 0.7513], ["P", "4a", 0.1564, 0.3652, 0.2498]], "relaxed_in": "r²SCAN+rVV10", "starting_structure": "a calculated one from the Open Quantum Materials Database"}, "values": {"r²SCAN_gap_without_the_coupling_eV": 0.6, "r²SCAN_gap_with_the_coupling_eV": 0.52, "valence_top_at": "near k = (0, 0.03, 0)", "conduction_bottom_at": "near k = (0, 0, 0.01)", "valence_split_off_energy_eV": 0.37, "valence_spin_splitting_meV": 41, "valence_spin_splitting_coefficient_α_eV_Å": 1.1, "conduction_spin_splitting_meV": 19, "conduction_spin_splitting_coefficient_α_eV_Å": 1.2}, "ground_state": {"method": "r²SCAN+rVV10", "program": "dft", "energy_above_hull_meV_per_atom": 24, "magnetic_order": "none"}, "notes_on_the_results": {"notes": ["Without the coupling, the valence edge at Γ has three levels within 272 meV. With it, the second pair of levels there lies 176 meV lower than the first, and the third 500 meV lower. That fits one threefold level which the crystal field has split, with a split-off energy of 366 meV, though the levels' orbitals weren't examined.", "Without the coupling, the conduction edge isn't a threefold level that lies clear of the other bands, so it gets no split-off energy.", "Spins at the valence edge: the band's two branches lie 41 meV apart. The edge lies 0.023 Å⁻¹ from Γ, where time reversal makes them meet, and 13 meV higher than the band there. Near Γ they part by 2αk, with a linear coefficient α of 1.09 eV Å along [0 1 0], 0.91 roughly along [1 0 3], and next to nothing at right angles to both. The spins mix Rashba's pattern with Dresselhaus's. Their component along any one axis makes up at most 70% of their squared length, with each direction of k weighted by its splitting squared. But the spin–orbit field that splits the branches keeps less to one axis than the spins do, since they follow it more fully along some axes than along others. The field's share, which is the largest α² over the sum of α² along α's three principal axes, is 59%, and counts as the overall share.", "Spins at the conduction edge: the band's two branches lie 19 meV apart. The edge lies 0.008 Å⁻¹ from Γ, where time reversal makes them meet, and 5.0 meV lower than the band there. Near Γ they part by 2αk, with a linear coefficient α of 1.25 eV Å roughly along [1 0 3], 0.99 along [0 1 0], and next to nothing at right angles to both. The spins circle round the point at right angles to k, in Rashba's pattern. Their component along any one axis makes up at most 62% of their squared length, with each direction of k weighted by its splitting squared."]}, "run_times": {"this_property": ["r²SCAN single point, 2 runs (8 atoms): 6 s (48 k-points) and 17 s (200 k-points) on 4 vCPUs (AMD EPYC).", "r²SCAN single point with band energies (8 atoms, 120 k-points, bands at 172 k-points): 21 s on 16 vCPUs (AMD EPYC).", "r²SCAN single point with band energies (8 atoms, 120 k-points, bands at 15 k-points): 20 s on 4 vCPUs (Intel Xeon).", "r²SCAN+SOC single point with band energies (8 atoms, 75 k-points, with a search for the band edges): 4.3 min on 16 vCPUs (AMD EPYC).", "Together these used 77 vCPU-minutes."]}}